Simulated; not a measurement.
{"formula": "Ag2SiP2", "space_group": "I-42d", "property": "piezoelectric response", "method": {"name": "r²SCAN, from the Berry phases and stresses of strained cells, the Born charges and the vibrations at Γ, at 0 K", "program": "dft", "known_error": "In our tests of r²SCAN on three crystals like wurtzite, d₃₃ was 2 to 20% from the measured one, and a soft crystal's coefficients, or those whose electrons' and atoms' parts largely cancel, can be much further off."}, "notes": ["The coefficients are the independent ones of one domain, in Voigt's notation, with x along a and y in the plane of a and b. e is for a held strain, and d for a free crystal. Both change sign in the inverted crystal."], "caution": "The crystal's structure or ground state is in some doubt; see the notes after the results.", "values": {"largest_longitudinal_e_C_per_m2": 0.15, "largest_longitudinal_d_pC_per_N": 2.5, "largest_shear_d_pC_per_N": 10.0, "size_of_hydrostatic_d_pC_per_N": 0.0, "largest_longitudinal_g_mV_m_per_N": 19.6, "largest_thickness_coupling_k2_percent": 0.1, "largest_shear_thickness_coupling_k2_percent": 0.6, "largest_clamped_film_e31f_C_per_m2": 0.28, "largest_harvesting_figure_GPa": 0.61, "e_C_per_m2": {"e14": -0.07, "e36": -0.27}, "d_pC_per_N": {"d14": -1.5, "d36": -10.0}, "elastic_constants_GPa": {"C11": 165, "C12": 45.3, "C13": 72.2, "C33": 142, "C44": 46.1, "C66": 26.5}}, "structure": {"cell": {"a": 6.562, "c": 8.524}, "sites": [["Ag", "8d", 0.4483, 0.25, 0.125], ["Si", "4a", 0, 0, 0], ["P", "8d", 0.8302, 0.25, 0.125]], "relaxed_in": "r²SCAN", "starting_structure": "a calculated one from the Materials Project"}, "ground_state": {"method": "r²SCAN", "program": "dft", "energy_above_hull_meV_per_atom": 0, "magnetic_order": "none"}, "notes_on_the_results": {"notes": ["The longitudinal e is largest in size along (x, y, z) = (0.58, 0.58, 0.58), at −0.15 C/m². Of that, +0.28 comes from the electrons with the atoms held, and −0.43 from the atoms' shifts.", "A plate's most nearly longitudinal thickness vibration has a coupling k² of up to 0.1%, with the plate's normal along (x, y, z) = (0.59, 0.59, 0.56). Along it, the static permittivity with the cell held is 14.2, and the stiffness against stretching is 147 GPa. A shear thickness vibration's k² is up to 0.6%, with the normal along (x, y, z) = (0.75, 0.00, 0.66). Its motion is along (x, y, z) = (0.00, 1.00, 0.00), with an e of 0.16 C/m² in size and a stiffness at zero field of 34.9 GPa. The static permittivity along that normal is 14.2.", "In a film that its substrate holds in the plane, the transverse coefficient e₃₁,f, which is the charge on its faces for a stretch in the plane, is up to 0.28 C/m² in size, with the film's normal along (x, y, z) = (0.42, 0.42, 0.80). With that normal, e₃₁,f is +0.28 C/m² for a stretch along (x, y, z) = (0.71, −0.71, 0.00), against −0.07 for one across that. Of the +0.28, −0.33 comes from the electrons with the atoms held, and +0.61 from the atoms' shifts, to which the vibration at 460 cm⁻¹ (63% P and 37% Si, by kinetic energy) gives +0.38. The harvesting figure e₃₁,f²/ε is up to 0.61 GPa, with the normal along (x, y, z) = (0.42, 0.42, 0.80), where the film's relative permittivity is 14.3.", "In size, the largest longitudinal d is 2.5 pC/N, along (x, y, z) = (0.58, 0.58, 0.58). The largest voltage coefficient g of a plate with electrodes on its faces, which is d over the free crystal's permittivity, both along its normal, is 19.6 mV m/N, along (x, y, z) = (0.58, 0.58, 0.57). The largest shear coefficient of any cut is 10.0 pC/N in size, with the field along c, and the shear in the plane normal to the field. The crystal isn't polar, so an equal pressure on all sides gives no polarisation.", "The remaining notes are on the crystal's structure and ground state.", "In r²SCAN, a gap as narrow as this crystal's is often half the real one, or less."]}, "run_times": {"this_property": ["r²SCAN DFPT Γ-point phonons, permittivity and Born charges with their ground state (10 atoms, 192 k-points, further k-points of its own for the field's response): 76 s on 16 vCPUs (AMD EPYC).", "r²SCAN single point with Berry-phase polarisation, 3 runs (10 atoms, 7×7×7 k-mesh): 17 to 22 s each on 4 vCPUs (AMD EPYC), summing to 61 s.", "r²SCAN single point with Berry-phase polarisation, 2 runs (10 atoms, 7×7×7 k-mesh): 12 to 15 s each on 16 vCPUs (AMD EPYC).", "Together these used 32 vCPU-minutes."]}}